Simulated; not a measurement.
{"formula": "CoS2", "space_group": "Pnnm", "property": "magnetic ground state among collinear orders", "method": {"name": "r²SCAN", "program": "dft", "known_error": "On metals of V to Ni other than oxides and halides in our tests, it told rightly whether a magnet has a net moment or is an antiferromagnet in 82 of 96, made strong magnets' net moments 14% too large on average, and gave moments to 13 of 22 that have no magnetic order. Its competing phases and elements may have used any of our builds. Put on one zero, their energies agreed within 0.13 meV per atom in nine of ten, but about one magnetic run in fifty ended in another state."}, "notes": ["The moments are spins alone, and a site's is that within a sphere whose radius is about 0.4 of its atom's shortest bond.", "The polarisation is averaged over about 0.1 eV.", "Without a U, r²SCAN can turn an insulating sulfide or selenide with moments into a metal, as r²SCAN did GaV₄S₈ in our tests, though most such metals had no gap in HSE06 either.", "r²SCAN can give a metal moments that are too large, or that the real one lacks, and can choose the wrong order."], "caution": "Some of these results are doubtful; see the notes after them.", "values": {"magnetic_order": "ferromagnetic", "kind_of_order_is_decided_in_this_method": true, "net_moment_μB_per_formula_unit": 1.0, "magnetisation_T": 0.27, "site_moments_μB": {"Co": 1.06}, "spin_polarisation_at_fermi_level_percent": 100, "whole_band_gap_of_the_insulating_spin_eV": 1.86, "list_of_orders": [{"order": "parallel spins", "energy_meV_per_magnetic_atom": 0}, {"order": "spins opposed in none of the Co–Co pairs at 3.48 Å, half at 3.96 Å and all at 5.49 Å", "energy_meV_per_magnetic_atom": 47}, {"order": "spins opposed in all of the Co–Co pairs at 3.48 Å, half at 3.96 Å and none at 5.49 Å", "energy_meV_per_magnetic_atom": 63}, {"order": "spins opposed in half of the Co–Co pairs at 3.48 Å, 1/4 at 3.96 Å and none at 5.49 Å", "energy_meV_per_magnetic_atom": 63}]}, "measured": ["Measured on CoS2 (pyrite type, Pa-3): ordered moment 0.9 μB (for Co, neutron diffraction and NMR).", "Measured on CoS2 (phase not stated): ordered moment 0.92 μB (single crystal, for Co, 1.8 K, polarized neutron scattering).", "Measured on CoS2 (Pa-3): ordered moment 0.85 μB (for Co, neutron diffraction).", "Measured on CoS2 (pyrite, Pa-3): saturation moment per atom 0.3033 μB (single crystal, magnetometry).", "Measured on CoS2 (Pa-3): saturation moment per atom 0.31 μB.", "Measured on CoS2 (cubic pyrite, Pa-3): saturation moment per atom 0.3 μB.", "Measured on CoS2 (pyrite, Pa-3): saturation moment per atom 0.3 μB.", "Measured on CoS2 (Pa-3): saturation moment per atom 0.28 μB (bulk, printed per Co atom)."], "structure": {"cell": {"a": 4.521, "b": 5.491, "c": 3.478}, "sites": [["Co", "2a", 0, 0, 0], ["S", "4g", 0.1882, 0.3852, 0]], "relaxed_in": "r²SCAN", "starting_structure": "a calculated one from the Alexandria database"}, "ground_state": {"method": "r²SCAN", "program": "dft", "energy_above_hull_meV_per_atom": 0}, "notes_on_the_results": {"notes": ["By their coarse meshes of k-points, the list's energies can be several meV off.", "This is the lowest state found from 16 collinear starts. The list's distances and energies, per Co, are from rougher runs with fewer k-points, on the structure relaxed from parallel spins. With the two compared states relaxed and with the full k-points, the best other state of short period (spins opposed in all of the pairs at 3.48 Å, half at 3.96 Å and none at 5.49 Å) lies 49 meV per Co higher. An order that turns over less often, as with two layers up and two down, or unevenly, as with one spin in four, lies closer to parallel spins, at +41 meV per Co with the full k-points, but isn't counted as the best other state. The list leaves out further states, from +63 up.", "It is a half-metal, with its gap in the minority spin."]}}